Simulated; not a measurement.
{"formula": "Hf4N3", "space_group": "R3m", "property": "Bader charges", "method": {"name": "r²SCAN, with Bader's analysis of the density", "program": "our DFT code", "known_error": "In our tests on over 100 crystals, our DFT code's and VASP's mean charges of an element differed by 0.01 e in the median, and by about 0.3 e at most, in perchlorates, where our DFT code's match a calculation with all the electrons."}, "notes": ["Sites are numbered by element in the order of the structure's list, and are given only where an element's atoms differ by 0.05 e or more.", "A Bader charge is not an oxidation state: in a salt it's usually smaller, and in an alloy it also counts how the atoms share the space.", "Our own script averages the atoms' charges, and gives any maximum of the density on a bond between two like atoms of a non-metal or metalloid to those atoms.", "Electrons between the atoms, as in an electride, count as an atom's unless the density has a maximum there.", "The values leave out spin–orbit coupling."], "caution": "The crystal's structure or ground state is in some doubt; see the notes after the results.", "values": {"mean_charges_e": {"Hf": 1.5, "N": -1.95}, "charges_of_unlike_sites_e": {"Hf1": 0.91, "Hf2": 1.81, "Hf3": 1.14, "Hf4": 2.15}, "mean_basin_volumes_Å3": {"Hf": 14.1, "N": 11.8}, "electrons_outside_the_atoms_per_formula_unit": 0.15}, "structure": {"cell": {"a": 3.183, "c": 31.679}, "sites": [["Hf", "3a", 0, 0, 0], ["Hf", "3a", 0, 0, 0.165], ["Hf", "3a", 0, 0, 0.4155], ["Hf", "3a", 0, 0, 0.5843], ["N", "3a", 0, 0, 0.2896], ["N", "3a", 0, 0, 0.7887], ["N", "3a", 0, 0, 0.8764]], "relaxed_in": "r²SCAN", "starting_structure": "a calculated one from the Materials Project"}, "ground_state": {"method": "r²SCAN", "program": "our DFT code", "energy_above_hull_meV_per_atom": 53, "magnetic_order": "ferromagnetic"}, "notes_on_the_results": {"notes": ["The density has maxima away from the nuclei, whose 0.15 electrons per formula unit belong to no atom.", "The remaining notes are on the crystal's structure and ground state.", "DFT often gives a metal weak moments that the real one lacks, so this one's may not be real."]}, "run_times": {"this_property": ["Our DFT code, r²SCAN single point with Bader charges (7 atoms, 1,024 k-points, spin-polarised): 2.6 min on 4 vCPUs (AMD EPYC)."]}}